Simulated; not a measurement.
{"formula": "Nb3Co6Si2", "space_group": "Im-3m", "property": "electric field gradients and quadrupole couplings", "method": {"name": "r²SCAN", "program": "dft", "known_error": "In our tests on 74 crystals, none a known magnet or with a U, 83 quadrupole couplings lay typically 10% from the measured ones, but small ones can be far off, and in four salts with nearly degenerate d orbitals Fe's Mössbauer splittings were mostly 1.6 to 3 times too large."}, "notes": ["The gradients are for atoms at rest. Vzz is the tensor's principal value of largest size. A coupling is the size of eQVzz/h, for the isotope's tabulated quadrupole moment Q (Stone, IAEA, INDC(NDS)-0833, 2021).", "The gradients are those of the magnetic state, whose order, uneven filling of the orbitals or slight distortion can give a site a gradient or an asymmetry that the structure's symmetry forbids. Where it makes a site's atoms differ, the largest is given. An NQR line leaves out the hyperfine field of that order, which would split it.", "The remaining notes are on the crystal's structure and ground state.", "r²SCAN puts the magnetic metals Cr, Fe and Co too low in energy beside many of their compounds, so one that has been made can seem unstable, most of all where that element is among its competing phases.", "r²SCAN can give a metal moments that are too large, or that the real one lacks, and can choose the wrong order."], "caution": "Some of these results are doubtful; see the notes after them.", "values": {"sites": {"Nb": {"Vzz_1e21_V_per_m2": -1.89, "asymmetry": 0.0, "Vzz_axis": "along ⟨100⟩", "isotope": "93Nb", "quadrupole_coupling_size_MHz": 14.6, "highest_NQR_line_MHz": 2.43}, "Co": {"Vzz_1e21_V_per_m2": 1.42, "asymmetry": 0.55, "isotope": "59Co", "quadrupole_coupling_size_MHz": 14.5, "highest_NQR_line_MHz": 3.0}, "Si": {"Vzz_1e21_V_per_m2": 3.17, "asymmetry": 0.0}}}, "structure": {"cell": {"a": 8.169}, "sites": [["Nb", "12e", 0.2722, 0, 0], ["Co", "24h", 0, 0.3459, 0.3459], ["Si", "8c", 0.25, 0.25, 0.25]], "relaxed_in": "r²SCAN", "starting_structure": "a calculated one from the Alexandria database"}, "ground_state": {"method": "r²SCAN", "program": "dft", "energy_above_hull_meV_per_atom": 43, "magnetic_order": "ferromagnetic", "kind_of_order_is_decided_in_this_method": false}, "notes_on_the_results": {"notes": ["Among the atoms of Nb, Vzz lies along 3 different directions.", "By Löwdin's projections, Nb's d orbitals hold 4.36 electrons, and dxy + dx²−y² − (dxz + dyz)/2 − dz² is −0.13, with z along the axis of Vzz. These counts move charge from anions to cations, so they compare only between sites with like neighbours, and to about 0.03 electron. A positive imbalance makes Vzz more positive, but uneven p orbitals, which aren't counted, often outweigh it.", "At Co and Si, a coarser mesh of k-points may change the gradient by up to a quarter, or by 0.04 × 10²¹ V/m² where it is small.", "The remaining notes are on the crystal's structure and ground state.", "The magnetic order is undecided, since the lowest states are too close to rank with confidence."]}, "run_times": {"this_property": ["r²SCAN single point with electric field gradients, 2 runs (22 atoms, spin-polarised): 26 s (7×7×7 k-mesh) and 74 s (9×9×9 k-mesh) on 16 vCPUs.", "r²SCAN single point (22 atoms, 8×8×8 k-mesh, spin-polarised): 36 s on 16 vCPUs (AMD EPYC).", "Together these used 36 vCPU-minutes."]}}